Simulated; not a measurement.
{"material": "amorphous Al₆₁Hf₃₄Si₅ oxide", "family": "amorphous high-κ oxides", "design": {"base": "Al", "second": "Si", "second_percent": 5, "third": "Hf", "third_percent": 34, "fourth": null, "fourth_percent": 0, "nitrogen": 0}, "nominal_atomic_percent": {"Al": 22.63, "Hf": 12.62, "O": 62.89, "Si": 1.86}, "method": "One cell of this glass, which learned potentials quenched from the melt and DFT then relaxed. One cell's values scatter about the glass's. Springs kept the hot anions from pairing. So fast a quench leaves more disorder than a real glass has, and the composition may really crystallise or unmix. VASP then calculated the cells in r²SCAN+rVV10 at one k-point, without spin. A cell counts as relaxed if no force is over 0.15 eV/Å. A learned potential proposes how the ions follow a strain or a field, and directions in which it slides are pinned. That can leave one cell's modulus a fifth too high. The moduli are Voigt's averages, an upper bound. Neighbours are counted within 1.32 times the cation's usual distance to its three nearest anions, and their means are over the cations. The mean bond length averages each kind of bond's median. The formation energy is from the elements' crystals and molecules, whose runs had their own cutoff and k-meshes, with no correction. The electrons' responses are plain r²SCAN's. The spectrum is of independent electrons on a finer mesh, with the empty bands raised by HSE06's shift. Tauc's line is fitted where α is 30,000 to 200,000 per cm, and no gap is given where it ends well below the cells' lowest transitions. The index is at 633 nm, from ε∞ in a finite field, with that spectrum's dispersion.", "check_against_measurements": {"summary": "Against measurements on dense films and bulk glasses of oxides and oxynitrides, this method's mean error, and its root-mean-square error in a change, were: density 1% low and 5% (45 cases); Young's modulus 18% low and 21% (29 cases); index 1% high and 3% (34 cases); dielectric constant κ 3% low and 37% (76 cases); Tauc gap 13% low and 23% (31 cases, and 1 with no value). Over amorphous materials of all sorts, they were 1% high and 2% for 50 bond lengths, and 1% high and 13% for 53 coordination numbers. No formation energy or thermal conductivity was compared.", "properties": {"density": {"bar": "met", "least_change_taken_as_resolved": "12%"}, "Young's modulus": {"bar": "missed, with an error in a change of 21% (23% among films), against a bar of 11% and 64% for predicting no change", "least_change_taken_as_resolved": "26%"}, "refractive index": {"bar": "missed, with an error in a change of 4.1% among films, against a bar of 3.5% and 19% for predicting no change", "least_change_taken_as_resolved": "7%"}, "dielectric constant κ": {"bar": "missed, with an error in a change of 37% (45% among films), against a bar of 15% and 90% for predicting no change", "least_change_taken_as_resolved": "57%"}, "Tauc gap": {"bar": "missed, with an error in a change of 23%, against a bar of 9% and 39% for predicting no change", "least_change_taken_as_resolved": "26%"}, "mean bond length": {"bar": "missed, with an error in a change of 2.7% among films, against a bar of 2% and 22% for predicting no change", "least_change_taken_as_resolved": "4%"}, "mean coordination number": {"bar": "missed, with an error in a change of 13% (15% among films), against a bar of 10% and 69% for predicting no change", "least_change_taken_as_resolved": "17%"}}}, "atoms_in_the_cell": {"Al": 22, "Hf": 13, "O": 63, "Si": 2}, "density_g_per_cm3": 5.81, "youngs_modulus_gpa": 142.205, "mean_coordination": 5.243, "mean_bond_length_angstrom": 1.936, "formation_energy_ev_per_atom": -3.375, "bulk_modulus_gpa": 111.341, "shear_modulus_gpa": 55.241, "failures": [], "structure_from_the_learned_potential": {"cubic_cell_side_angstrom": 10.454, "positions_angstrom": {"Al": [[7.687, 1.652, 8.263], [9.181, 4.985, 2.81], [0.934, 10.23, 2.994], [5.194, 6.82, 7.677], [2.201, 7.152, 7.379], [8.055, 6.155, 9.052], [3.249, 8.363, 4.546], [6.257, 8.378, 3.743], [5.772, 10.017, 5.947], [7.273, 9.057, 8.2], [4.076, 10.19, 2.12], [4.556, 7.828, 1.423], [10.063, 8.235, 9.151], [7.589, 7.388, 1.232], [0.156, 5.437, 0.047], [1.627, 10.308, 0.096], [5.172, 3.187, 8.712], [1.319, 9.717, 5.905], [8.887, 10.374, 5.972], [10.378, 7.714, 1.509], [5.646, 5.082, 0.368], [5.236, 2.128, 6.18]], "Hf": [[10.398, 5.188, 7.11], [9.245, 7.64, 4.43], [0.134, 2.539, 1.76], [8.923, 0.158, 0.167], [0.159, 1.5, 8.292], [3.491, 4.534, 5.725], [2.894, 2.53, 3.406], [7.364, 5.392, 5.793], [10.311, 2.564, 5.241], [5.818, 2.242, 1.051], [1.732, 5.432, 3.246], [7.479, 0.65, 3.312], [4.538, 10.263, 9.026]], "O": [[9.12, 6.494, 6.185], [7.156, 7.078, 4.764], [8.914, 1.983, 9.476], [5.82, 4.042, 5.022], [8.917, 1.352, 7.032], [6.097, 7.439, 2.189], [2.552, 8.54, 6.41], [10.312, 5.835, 3.954], [0.421, 9.004, 0.26], [0.463, 3.21, 7.312], [4.573, 9.359, 0.495], [3.847, 2.265, 5.064], [0.1, 8.636, 3.018], [0.906, 0.856, 6.464], [4.189, 3.361, 7.231], [8.967, 4.049, 5.93], [4.803, 0.471, 7.103], [2.235, 10.371, 1.726], [6.336, 1.018, 5.129], [2.593, 10.191, 9.113], [4.762, 1.689, 9.732], [1.789, 3.603, 1.959], [5.588, 8.468, 8.205], [8.388, 7.81, 8.539], [7.051, 0.14, 9.028], [2.587, 6.742, 4.363], [9.076, 0.98, 4.579], [6.406, 3.577, 10.109], [4.158, 1.571, 2.076], [9.638, 6.929, 10.428], [5.005, 8.732, 5.041], [7.354, 1.048, 1.193], [7.415, 9.525, 6.519], [7.568, 4.9, 3.541], [10.093, 9.079, 5.709], [1.088, 6.353, 1.53], [2.099, 9.783, 4.334], [6.952, 6.228, 0.022], [4.636, 6.117, 6.225], [4.367, 4.604, 9.557], [9.461, 5.069, 8.873], [8.838, 6.829, 2.337], [9.714, 4.346, 1.147], [1.066, 1.554, 3.503], [3.53, 6.849, 8.594], [9.792, 0.583, 1.97], [9.626, 3.284, 3.368], [3.591, 4.45, 3.631], [7.91, 9.165, 3.827], [0.744, 1.4, 10.328], [1.516, 3.788, 4.795], [4.061, 6.344, 0.636], [5.544, 4.305, 1.951], [0.64, 7.286, 8.103], [9.822, 9.993, 8.725], [6.617, 2.488, 3.023], [3.708, 8.5, 2.765], [1.742, 5.191, 9.746], [8.091, 8.921, 0.644], [6.739, 5.843, 7.788], [6.448, 2.614, 7.556], [5.752, 10.039, 2.893], [1.953, 5.524, 6.76]], "Si": [[6.249, 3.994, 3.431], [3.219, 5.735, 9.781]]}}, "structure_relaxed_by_dft": {"cubic_cell_side_angstrom": 10.437, "positions_angstrom": {"Al": [[7.697, 1.678, 8.247], [9.147, 4.97, 2.821], [0.922, 10.214, 2.989], [5.186, 6.816, 7.661], [2.2, 7.134, 7.367], [8.036, 6.15, 9.041], [3.249, 8.349, 4.536], [6.248, 8.368, 3.737], [5.767, 10.021, 5.929], [7.26, 9.052, 8.195], [4.073, 10.175, 2.111], [4.548, 7.813, 1.416], [10.043, 8.222, 9.138], [7.573, 7.376, 1.234], [0.135, 5.428, 0.042], [1.626, 10.289, 0.099], [5.164, 3.176, 8.693], [1.326, 9.706, 5.896], [8.866, 10.354, 5.963], [10.352, 7.7, 1.512], [5.635, 5.07, 0.352], [5.256, 2.157, 6.147]], "Hf": [[10.388, 5.177, 7.11], [9.22, 7.627, 4.433], [0.125, 2.537, 1.751], [8.899, 0.167, 0.154], [0.199, 1.49, 8.281], [3.485, 4.521, 5.712], [2.889, 2.511, 3.397], [7.346, 5.375, 5.79], [10.289, 2.557, 5.235], [5.808, 2.25, 1.044], [1.727, 5.416, 3.239], [7.487, 0.657, 3.292], [4.518, 10.25, 8.995]], "O": [[9.1, 6.476, 6.177], [7.135, 7.061, 4.758], [8.927, 1.99, 9.461], [5.804, 3.991, 5.044], [8.927, 1.35, 7.021], [6.085, 7.427, 2.19], [2.551, 8.519, 6.394], [10.292, 5.819, 3.952], [0.424, 8.982, 0.262], [0.471, 3.209, 7.301], [4.551, 9.344, 0.48], [3.851, 2.237, 5.046], [0.095, 8.62, 3.016], [0.922, 0.865, 6.44], [4.173, 3.355, 7.221], [8.95, 4.039, 5.929], [4.803, 0.482, 7.089], [2.233, 10.348, 1.725], [6.359, 1.032, 5.125], [2.562, 10.201, 9.072], [4.764, 1.681, 9.711], [1.787, 3.598, 1.957], [5.574, 8.459, 8.211], [8.372, 7.803, 8.525], [7.064, 0.159, 9.013], [2.592, 6.725, 4.357], [9.08, 0.968, 4.569], [6.409, 3.576, 10.075], [4.148, 1.567, 2.058], [9.604, 6.922, 10.42], [4.996, 8.73, 5.034], [7.359, 1.076, 1.185], [7.396, 9.512, 6.514], [7.531, 4.88, 3.552], [10.083, 9.067, 5.704], [1.078, 6.336, 1.523], [2.1, 9.773, 4.323], [6.932, 6.227, 0.022], [4.638, 6.1, 6.21], [4.339, 4.565, 9.557], [9.435, 5.06, 8.868], [8.814, 6.816, 2.347], [9.683, 4.339, 1.154], [1.054, 1.555, 3.489], [3.527, 6.82, 8.574], [9.768, 0.578, 1.974], [9.594, 3.277, 3.368], [3.609, 4.428, 3.621], [7.897, 9.158, 3.839], [0.75, 1.402, 10.33], [1.525, 3.781, 4.771], [4.053, 6.329, 0.629], [5.534, 4.295, 1.933], [0.641, 7.26, 8.099], [9.819, 9.975, 8.707], [6.58, 2.476, 3.02], [3.708, 8.484, 2.763], [1.719, 5.168, 9.722], [8.069, 8.913, 0.65], [6.723, 5.834, 7.785], [6.45, 2.627, 7.534], [5.752, 10.03, 2.88], [1.953, 5.513, 6.74]], "Si": [[6.203, 3.98, 3.434], [3.202, 5.709, 9.764]]}}, "run_times": ["melt and quench on the learned potential PET-MAD-S 1.6 (with VASP's single points, to correct its pressure), 6 runs (97 to 102 atoms): 6,809 to 13,868 s each on 4 vCPUs (AMD EPYC).", "r²SCAN+rVV10 relaxation in VASP, 6 runs (97 to 102 atoms): 193 to 931 s each on 16 vCPUs (AMD EPYC, Intel Xeon).", "r²SCAN response to a field in VASP, 4 runs (97 to 102 atoms): 1,054 to 1,412 s each on 16 vCPUs (AMD EPYC, Intel Xeon).", "r²SCAN+rVV10 force constants in VASP, 4 runs (97 to 102 atoms): 514 to 905 s each on 16 vCPUs (AMD EPYC).", "r²SCAN+rVV10 elastic constants in VASP, 5 runs (97 to 102 atoms): 698 to 3,929 s each on 16 vCPUs (AMD EPYC, Intel Xeon).", "HSE06 levels in VASP, 4 runs (97 to 102 atoms): 99 to 198 s each on 16 vCPUs (AMD EPYC, Intel Xeon).", "r²SCAN optical spectrum in VASP, 4 runs (97 to 102 atoms): 380 to 571 s each on 16 vCPUs (AMD EPYC, Intel Xeon).", "r²SCAN+rVV10 elastic constants in VASP, with no result: 975 s on 16 vCPUs (AMD EPYC)."]}